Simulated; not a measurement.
{"formula": "Ge2VI6", "space_group": "C2/m", "property": "electric field gradients and quadrupole couplings", "method": {"name": "r²SCAN+U+rVV10 (U = 1 eV on V)", "program": "dft", "known_error": "In our tests on 74 crystals, none a known magnet or with a U, 83 quadrupole couplings lay typically 10% from the measured ones, but small ones can be far off, and in four salts with nearly degenerate d orbitals Fe's Mössbauer splittings were mostly 1.6 to 3 times too large."}, "notes": ["The gradients are for atoms at rest. Vzz is the tensor's principal value of largest size. A coupling is the size of eQVzz/h, for the isotope's tabulated quadrupole moment Q (Stone, IAEA, INDC(NDS)-0833, 2021). A site's number counts its element's sites in the structure's order.", "Spin–orbit coupling is left out, which can move the gradients at and beside I. In our tests it moved some heavy elements' by next to nothing, and Bi's in Bi₂Se₃ by over half.", "The gradients are those of the magnetic state, whose order, uneven filling of the orbitals or slight distortion can give a site a gradient or an asymmetry that the structure's symmetry forbids. Where it makes a site's atoms differ, the largest is given. An NQR line leaves out the hyperfine field of that order, which would split it.", "The remaining notes are on the crystal's structure and ground state.", "In our tests on five chlorides and bromides, the gap in r²SCAN with a U was up to 1.5 eV too narrow.", "r²SCAN+U+rVV10 can choose the wrong magnetic order, or give one to a crystal that really has none."], "caution": "The crystal's structure or ground state is in some doubt; see the notes after the results.", "structure": {"cell": {"a": 18.279, "b": 4.175, "c": 8.442, "beta": 103.68}, "sites": [["Ge", "4i", 0.333, 0, 0.6659], ["V", "2a", 0, 0, 0], ["I", "4i", 0.1618, 0, 0.0778], ["I", "4i", 0.1638, 0, 0.5859], ["I", "4i", 0.5006, 0, 0.7649]], "relaxed_in": "r²SCAN+U+rVV10 (U = 1 eV on V)", "starting_structure": "a calculated one from the Alexandria database"}, "values": {"sites": {"Ge": {"Vzz_1e21_V_per_m2": 0.59, "asymmetry": 0.23, "isotope": "73Ge", "quadrupole_coupling_size_MHz": 2.81, "highest_NQR_line_MHz": 0.466}, "V": {"Vzz_1e21_V_per_m2": 0.35, "asymmetry": 0.58, "isotope": "51V", "quadrupole_coupling_size_MHz": 0.439, "highest_NQR_line_MHz": 0.091}, "I1": {"Vzz_1e21_V_per_m2": -6.73, "asymmetry": 0.67, "Vzz_axis": "at 17° to its shortest bond (to V)", "isotope": "127I", "quadrupole_coupling_size_MHz": 112, "highest_NQR_line_MHz": 31.2}, "I2": {"Vzz_1e21_V_per_m2": 3.32, "asymmetry": 0.18, "Vzz_axis": "at 51° to its shortest bond (to Ge)", "isotope": "127I", "quadrupole_coupling_size_MHz": 55.2, "highest_NQR_line_MHz": 16.5}, "I3": {"Vzz_1e21_V_per_m2": -8.43, "asymmetry": 0.68, "Vzz_axis": "at 48° to its shortest bond (to V)", "isotope": "127I", "quadrupole_coupling_size_MHz": 140, "highest_NQR_line_MHz": 39.1}}}, "ground_state": {"method": "r²SCAN+U+rVV10", "program": "dft", "energy_above_hull_meV_per_atom": 5, "magnetic_order": "ferromagnetic", "kind_of_order_is_decided_in_this_method": false}, "notes_on_the_results": {"notes": ["By Löwdin's projections, I1's p orbital along the axis of Vzz holds 1.80 electrons, and the two across it 1.70 each on average; I2's p orbital along the axis of Vzz holds 1.71 electrons, and the two across it 1.71 each on average; I3's p orbital along the axis of Vzz holds 1.82 electrons, and the two across it 1.74 each on average. These counts move charge from anions to cations, so they compare only between sites with like neighbours, and to about 0.03 electron. In our tests an imbalance of under 0.2 electron followed the gradient poorly.", "The remaining notes are on the crystal's structure and ground state.", "The magnetic order is undecided, since the lowest states are too close to rank with confidence.", "The gap depends on the order: in r²SCAN+U+rVV10 and on the same k-points, another state, with opposed spins and no net moment, has a gap that is 0.18 eV wider."]}, "run_times": {"this_property": ["r²SCAN+U+rVV10 single point with electric field gradients (9 atoms, 150 k-points, spin-polarised): 39 s on 16 vCPUs (Intel Xeon).", "r²SCAN+U+rVV10 single point (9 atoms, 150 k-points, spin-polarised): 77 s on 16 vCPUs (Intel Xeon).", "Together these used 31 vCPU-minutes."]}}